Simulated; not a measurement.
{"formula": "AuIrTe4", "space_group": "P2/m", "property": "optical response and colour of a metal", "method": {"name": "r²SCAN+rVV10", "program": "dft", "known_error": "In our tests on 21 metals, its reflectance near 633 nm missed the measured one by 4 percentage points in the median, but by 19 to 28 in copper, TiN and AuAl₂, and in an earlier test by 38 in VN."}, "notes": ["The spectrum is that of independent particles, without local fields or spin–orbit coupling. The free electrons' damping isn't calculated, but taken as 0.1 eV. The transitions between bands are smeared by 0.1 eV, and their lifetimes, which would smooth peaks and dips, are left out.", "A reflectance is a flat surface's at normal incidence, and the colour is that of its mirror reflection in daylight. They and ε are means over polarisations. The film is free-standing and has that mean ε, and the sunlight is AM1.5G. The sphere is far smaller than the wavelength, and a value for a range is a mean over photon energy."], "structure": {"cell": {"a": 5.297, "b": 4.031, "c": 7.455, "beta": 90.96}, "sites": [["Au", "1a", 0, 0, 0], ["Ir", "1f", 0, 0.5, 0.5], ["Te", "2m", 0.2834, 0, 0.3812], ["Te", "2n", 0.2254, 0.5, 0.821]], "relaxed_in": "r²SCAN+rVV10", "starting_structure": "a calculated one from the Alexandria database"}, "values": {"unscreened_plasma_energy_of_free_electrons_eV": null, "polarisation_of_plasmon_and_onset": "none, as they are those of the mean ε", "lowest_plasmon_eV": null, "interband_onset_eV": null, "reflectance_percent": {"450 nm": 48, "550 nm": 54, "633 nm": 53, "650 nm": 52}, "permittivity_at_633_nm": {"ε1": 11, "ε2": 24}, "interband_ε2": {"0.5 eV": 4.4, "0.75 eV": 12, "1 eV": 21, "1.25 eV": 26, "1.5 eV": 25, "2 eV": 24, "3 eV": 16, "5 eV": 7.7}, "colour_CIELAB": {"L*": 78, "a*": -2, "b*": 5, "C*": 5}, "sunlight_absorbed_by_an_opaque_piece_percent": 48, "daylight_through_a_10_nm_film_percent": 20, "width_of_hyperbolic_range_eV": 0.0, "absorption_of_a_small_sphere_in_water_um2_per_um3": {"400 to 700 nm": 13, "700 to 1350 nm": 3.0}, "mean_interband_ε2_from_800_to_2500_nm": 19}, "ground_state": {"method": "r²SCAN+rVV10", "program": "dft", "energy_above_hull_meV_per_atom": 0, "magnetic_order": "none"}, "notes_on_the_results": {"notes": ["In this method it is a semimetal, whose few free carriers depend on how the Fermi level is smeared. Their plasma energy comes out about 1.4 eV (1.6 along b, 1.5 at 44° from a and 0.8 at 45° from c), which is too rough to count as a value, and the plasmon gets none either.", "Up to 8 eV, the mean ε₂ of the transitions between bands has a local peak of 26 at 1.3 eV. It is already over 1 at 0.3 eV, the lowest energy that is looked at, so no onset is given.", "At 633 nm, depending on the polarisation, the reflectance runs from 50 to 57%, a contrast of 7 points.", "The absorption of a small sphere of it in water has no strong, clear peak between 0.5 and 5 eV, but rises to 69 μm² per μm³ by 5 eV. The sphere's plasmon needs ε₁ near −3.5 and a small ε₂.", "From 2.23 eV to 4.69 eV, ε₁ is negative for one polarisation and positive for another, and that is the widest of several such stretches. But to count as hyperbolic it has to be larger in size than ε₂ in both, and no such range is 0.05 eV wide. Within that stretch it comes nearest at 2.56 eV, where ε is −3.7 + 17i along b and 10 + 18i at 43° from a.", "The remaining notes are on the crystal's structure and ground state.", "Spin–orbit coupling takes the ground state's density of states at the Fermi level from 0.14 to 0.17 per eV per atom."]}, "run_times": {"this_property": ["r²SCAN+rVV10 single point with independent-particle optics (6 atoms, 360 k-points, 50 empty bands, k·p interpolation between the k-points): 20 min on 4 vCPUs (AMD EPYC)."]}}